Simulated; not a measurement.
{"formula": "YCo2SiC", "space_group": "Cmcm", "property": "optical response and colour of a metal", "method": {"name": "r²SCAN", "program": "dft", "known_error": "In our tests on 21 metals, its reflectance near 633 nm missed the measured one by 4 percentage points in the median, but by 19 to 28 in copper, TiN and AuAl₂, and in an earlier test by 38 in VN."}, "notes": ["The spectrum is that of independent particles, without local fields or spin–orbit coupling. The free electrons' damping isn't calculated, but taken as 0.1 eV. The transitions between bands are smeared by 0.1 eV, and their lifetimes, which would smooth peaks and dips, are left out.", "A reflectance is a flat surface's at normal incidence, and the colour is that of its mirror reflection in daylight. They and ε are means over polarisations. The film is free-standing and has that mean ε, and the sunlight is AM1.5G. The sphere is far smaller than the wavelength, and a value for a range is a mean over photon energy.", "The lowest plasmon is taken as the first energy at which ε₁ rises through zero with an ε₂ under 2, or under 5 if that zero is sharp. The strongest peak of energy loss can lie far higher. Over 8 eV ε₁ often grazes zero, so the plasmon can be many eV wide, and another zero could have counted. Its energy hasn't been tested against measurement."], "values": {"unscreened_plasma_energy_of_free_electrons_eV": 3.12, "least_unscreened_plasma_energy_over_polarisations_eV": 2.72, "polarisation_of_plasmon_and_onset": "along c", "lowest_plasmon_eV": 17.71, "interband_onset_eV": null, "reflectance_percent": {"450 nm": 48, "550 nm": 50, "633 nm": 54, "650 nm": 54}, "permittivity_at_633_nm": {"ε1": 3.1, "ε2": 24}, "interband_ε2": {"0.5 eV": 29, "0.75 eV": 18, "1 eV": 27, "1.25 eV": 25, "1.5 eV": 19, "2 eV": 23, "3 eV": 13, "5 eV": 7.5}, "colour_CIELAB": {"L*": 76, "a*": 2, "b*": 3, "C*": 3}, "sunlight_absorbed_by_an_opaque_piece_percent": 49, "daylight_through_a_10_nm_film_percent": 23, "width_of_hyperbolic_range_eV": 0.0, "absorption_of_a_small_sphere_in_water_um2_per_um3": {"400 to 700 nm": 13, "700 to 1350 nm": 4.2}, "mean_interband_ε2_from_800_to_2500_nm": 23}, "structure": {"cell": {"a": 3.712, "b": 10.397, "c": 6.664}, "sites": [["Y", "4c", 0, 0.4479, 0.25], ["Co", "8f", 0, 0.1635, 0.0564], ["Si", "4c", 0, 0.7274, 0.25], ["C", "4a", 0, 0, 0]], "relaxed_in": "r²SCAN", "starting_structure": "a calculated one from the Alexandria database"}, "ground_state": {"method": "r²SCAN", "program": "dft", "energy_above_hull_meV_per_atom": 0, "magnetic_order": "none"}, "notes_on_the_results": {"notes": ["The free electrons' plasma energy is 3.12 eV (2.7 along a, 3.3 along b and 3.3 along c). The plasmon is given for light polarised along c, where the crystal conducts best. That polarisation's ε₁ first rises through zero at 0.67 eV, but with an ε₂ of 13 that is too damped to count as a plasmon. The lowest zero that is sharp, or has little loss, is the plasmon at 17.71 eV.", "Up to 8 eV, the mean ε₂ of the transitions between bands has local peaks of 28 at 1.1 eV and 26 at 1.8 eV. For light polarised along c, the ε₂ of the transitions between bands is already over 1 at 0.3 eV, the lowest energy that is looked at, so no onset is given. A clear window, in which it stays under 1 just above the plasmon, is looked for only where the plasmon lies under 5 eV.", "At 633 nm, depending on the polarisation, it reflects 50% along a, 59% along b and 53% along c, a contrast of 9 points.", "The absorption of a small sphere of it in water has no strong, clear peak between 0.5 and 5 eV, but rises to 55 μm² per μm³ by 5 eV. The sphere's plasmon needs ε₁ near −3.5 and a small ε₂.", "From 3.72 eV to 6.32 eV, ε₁ is negative for one polarisation and positive for another, and that is the widest of several such stretches. But to count as hyperbolic it has to be larger in size than ε₂ in both, and no such range is 0.05 eV wide. Within that stretch it comes nearest at 4.59 eV, where ε is 1.9 + 6.6i along a, −2.2 + 7.7i along b and 0.51 + 8.4i along c."]}, "run_times": {"this_property": ["r²SCAN single point with independent-particle optics (10 atoms, 540 k-points, 71 empty bands): 37 min on 4 vCPUs (AMD EPYC)."]}}